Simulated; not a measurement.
{"step": "cyclo[C(CH)CCHCHCH]* → CHCCHCHCHC*", "face": "IrSi(011)", "about": "Part of a network of reactions for the thermal atomic layer deposition of IrSi on itself. The slab was cut from the crystal at rev-vdW-DF2's lattice (a = 5.556, b = 3.295, c = 6.265 Å), and is 7.4 Å thick, with its lowest 50% of atoms held and Si outermost. In rev-vdW-DF2 it had the lowest surface energy, by only 1 to 3%, of 38 endings of 9 low-index faces that aren't polar, each in its smallest cell, at chemical potentials midway between those of the film's equilibria with its two neighbouring solids. In rev-vdW-DF2's tests of this slab with Cl, CO and an adatom, a finer k-mesh than the energies' moved an energy of adsorption by up to 0.03 eV (1.6%), and more held layers by 0.07 eV (4.1%), where the percentages are of those energies' mean size.", "method": "Plane-wave PAW DFT in our DFT code. rev-vdW-DF2 made the structures and vibrations, from starts that learned potentials proposed, and r²SCAN+rVV10, optB88-vdW and RPBE are single points on those structures. optB88-vdW is close kin to rev-vdW-DF2, so their agreement shows little, and RPBE has no dispersion, so it binds large fragments too weakly. A star marks what is adsorbed. Each fragment is alone in its cell on a clean face, where a film that grows is crowded and rough. Energies are electronic, with no zero-point energy unless they say so. The slab is Ir48Si48, with its lowest 48 atoms held, in a cell of 1.57 nm² by 25 Å, with a dipole correction. Its k-mesh is 2×2 shifted for structures and 2×2 shifted for energies, which are extrapolated from a Gaussian smearing of 0.2 eV. Each energy had a search for lower electronic states. rev-vdW-DF2's also tested for a magnet, and the other methods have spin only where it found one. Wavenumbers are with the slab held still, so by the reduced mass the stretch of a bond to one of its atoms is too low, by up to about half where that atom is much the lighter. Reactants and products are each at their lowest found, and apart, from runs that aren't among those timed here. Atoms count as bonded within 1.22 times the sum of their covalent radii plus 0.1 Å, and hollows of different stacking aren't told apart.", "search": "The learned potential PET-MAD began 18 scans and 40 guesses with the bonds half made, and refined the lowest, which it also tried at 24 other places. Another learned potential climbed from 32 copies of the lowest tops. DFT tried 4 of the lowest paths, and a lower one may exist. Moves between sites and conformers are taken to be faster than the step. One calculator jumped between all these structures, which is the likely cause of any warning on its trajectory's energy.", "known_errors": ["Against 15 barriers of small molecules on Ru, Rh, Ir and NiAl, derived from measurements (three are those of functionals that match molecular beams, one of them RPBE), the mean absolute error was 0.41 eV (46% of the mean size) in rev-vdW-DF2, 0.50 (55%) in r²SCAN+rVV10, 0.35 (39%) in optB88-vdW and 0.16 (18%) in RPBE. On average rev-vdW-DF2 put the 7 from the gas 0.56 eV (77%) too low, the 5 splittings on the surface 0.29 eV (31%) too low and the 3 recombinations 0.28 eV (22%) too high. In rev-vdW-DF2, 29 differences between them of over 0.2 eV (0.87 on average) were 58% off, and 86% had the right sign. So rev-vdW-DF2 missed our pass mark (0.2 eV and 25%, with differences under 50% off and 85% right in sign). RPBE met it. Trends between faces are barely tested. No measured case had a halogen, a precursor or a large ligand, or was on Mo or a silicide.", "A random 162 steps were searched again on PET-MAD alone, about three times as hard and from another seed. In rev-vdW-DF2 its top was over 0.1 eV lower (about 14% of a typical barrier) in 24, and that much higher in 11. Only 10 of the lower ones were converged saddles that lead to the products, and those were at most 0.5 eV lower.", "As a test of the program alone, VASP made r²SCAN+rVV10 single points on the same structures for 1099 steps of smaller fragments without spin. Its barriers differed from our DFT code's by a mean 0.004 eV (0.6% of their mean size), and by at most 0.03."], "outcome": "The top is a saddle that was converged on DFT's forces, with a negative curvature along its mode. DFT relaxations from its two sides gave the structures before and after it. Those could stop at 0.05 eV/Å, so either may be a shelf and no true minimum.", "top_above_the_reactants_eV": {"rev-vdW-DF2": 1.55, "r²SCAN+rVV10": 1.63, "optB88-vdW": 1.67, "RPBE": 2.0, "range": "0.45 eV, 26% of their mean size (0.12 eV without RPBE)"}, "reaction_energy_eV": {"rev-vdW-DF2": 0.92, "r²SCAN+rVV10": 0.87, "optB88-vdW": 0.89, "RPBE": 0.94, "range": "0.07 eV, 8% of their mean size (0.05 eV without RPBE)", "signs": "agree"}, "rates": {"about": "By transition-state theory, at kT/h over the highest in free energy of the top and the two sides, with no tunnelling, diffusion or count of equivalent paths. Where two fragments meet, a constant is per site, and is to be multiplied by both coverages. The adsorbate's atoms vibrate harmonically on a rigid slab, with imaginary modes and those under 50 cm⁻¹ raised to that, which understates the entropy of what is loosely bound.", "°C": [200, 300, 400], "forward": {"rev-vdW-DF2_zero_point_change_to_the_top_eV": -0.1, "rev-vdW-DF2_prefactor_over_the_top_at_300_°C_per_s": "1.2e+12", "log10_rate_constant_per_s": {"rev-vdW-DF2": [-3.4, -0.7, 1.3], "r²SCAN+rVV10": [-4.3, -1.4, 0.6], "optB88-vdW": [-4.7, -1.8, 0.3], "RPBE": [-8.3, -4.7, -2.2], "range": [4.9, 4.0, 3.5], "range_without_RPBE": [1.3, 1.1, 1.0]}}, "backward": {"rev-vdW-DF2_zero_point_change_to_the_top_eV": -0.07, "rev-vdW-DF2_prefactor_over_the_top_at_300_°C_per_s": "1.5e+12", "log10_rate_constant_per_s": {"rev-vdW-DF2": [6.2, 7.3, 8.0], "r²SCAN+rVV10": [4.8, 6.1, 7.0], "optB88-vdW": [4.6, 5.9, 6.9], "RPBE": [1.6, 3.5, 4.8], "range": [4.6, 3.8, 3.2], "range_without_RPBE": [1.6, 1.4, 1.1]}}}, "in_rev-vdW-DF2": {"apart": {"cyclo[C(CH)CCHCHCH]*": "C to 1 Ir and 1 Si (×2)", "CHCCHCHCHC*": "C to 1 Ir and 1 Si (×3)"}, "along_the_path": {"before": {"eV_against_the_top_on_the_structures_mesh": -0.38, "parting_C3–C4_Å": 1.52, "bonded": "C to 1 Si (×2); C to 1 Ir (×3); C to 1 Ir and 1 Si"}, "top": {"eV_against_the_top_on_the_structures_mesh": 0.0, "parting_C3–C4_Å": 1.97, "bonded": "C to 1 Si (×2); C to 1 Ir (×3); C to 2 Ir and 1 Si"}, "after": {"eV_against_the_top_on_the_structures_mesh": -0.11, "parting_C3–C4_Å": 2.37, "bonded": "C to 1 Si (×2); C to 1 Ir (×3); C to 2 Ir and 1 Si"}}, "at_the_top": {"bonds_to_the_slab_Å": {"C1–Si(s)": [1.84], "C3–Ir(s)": [2.19], "C4–Si(s)": [1.87], "C4–Ir(s)": [2.18, 2.35], "C5–Ir(s)": [2.39], "C7–Si(s)": [2.01], "C9–Ir(s)": [2.21]}, "own_bonds_Å": {"C1–C3": 1.37, "C4–C5": 1.42, "C5–C7": 1.52, "C3–C9": 1.46, "C7–C9": 1.52}, "bader_charge_e": -2.15, "bader_charges_e": {"C1": -0.71, "C3": -0.15, "C4": -0.84, "C5": -0.06, "C7": -0.49, "C9": -0.07}, "work_function_eV": {"clean": 4.95, "with_it": 4.63}, "d_band_centre_of_the_bonded_atoms_when_clean_eV": -2.12, "largest_move_of_a_slab_atom_Å": 0.33, "wavenumbers_cm-1": "292i 209 220 306 312 368 370 455 501 590 615 679 702 738 764 870 927 941 1006 1041 1093 1152 1196 1234 1329 1409 2950 3004 3049 3057", "structure_Å": "C1 0.00 0.00 1.66; H2 -0.02 -0.67 2.53; C3 1.17 0.49 1.14; C4 1.48 2.42 0.93; C5 2.82 2.46 1.41; H6 3.11 3.27 2.08; C7 3.55 1.15 1.58; H8 4.01 1.11 2.58; C9 2.55 0.03 1.34; H10 2.65 -0.83 2.02; Si(s) -1.12 0.15 0.21; Ir(s) 0.96 1.32 -0.87; Ir(s) 2.66 3.79 -0.57; Si(s) 0.17 3.57 0.27; Si(s) 4.87 0.65 0.14; Ir(s) 2.86 -0.68 -0.72"}}, "run_times": ["a search for a fragment's poses with the learned potential PET-MAD (106 atoms): 1,157 s on 16 vCPUs (Intel Xeon).", "a search for a step's saddles with the learned potential PET-MAD (106 atoms): 1,580 s on 16 vCPUs (Intel Xeon).", "rev-vdW-DF2 search for a saddle and its ends in our DFT code, with the learned potential PET-MAD choosing the steps, 2 runs (106 atoms): 824 to 910 s each on 16 vCPUs (AMD EPYC, Intel Xeon).", "rev-vdW-DF2 relaxation of a slab in our DFT code (96 atoms): 55 s on 16 vCPUs (AMD EPYC).", "rev-vdW-DF2 single point on a slab in our DFT code, with a search for lower electronic states, 3 runs (96 to 106 atoms): 29 to 288 s each on 16 vCPUs (AMD EPYC).", "r²SCAN+rVV10 single point on a slab in our DFT code, with a search for lower electronic states, 2 runs (96 to 106 atoms): 116 to 209 s each on 16 vCPUs (AMD EPYC).", "optB88-vdW single point on a slab in our DFT code, with a search for lower electronic states, 2 runs (96 to 106 atoms): 31 to 188 s each on 16 vCPUs (AMD EPYC, Intel Xeon).", "RPBE single point on a slab in our DFT code, with a search for lower electronic states, 2 runs (96 to 106 atoms): 21 to 39 s each on 16 vCPUs (AMD EPYC, Intel Xeon).", "searches for saddles and their ends with a learned potential, and not DFT (106 atoms): 30 s on one shared H100.", "rev-vdW-DF2 force constants of an adsorbate by finite differences in our DFT code, 2 runs (106 atoms): 1,022 to 1,223 s each on 16 vCPUs (AMD EPYC, Intel Xeon)."]}